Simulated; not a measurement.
{"formula": "ScZnGa2", "space_group": "P4/mmm", "property": "optical response and colour of a metal", "method": {"name": "r²SCAN", "program": "dft", "known_error": "In our tests on 21 metals, its reflectance near 633 nm missed the measured one by 4 percentage points in the median, but by 19 to 28 in copper, TiN and AuAl₂, and in an earlier test by 38 in VN."}, "notes": ["The spectrum is that of independent particles, without local fields or spin–orbit coupling. The free electrons' damping isn't calculated, but taken as 0.1 eV. The transitions between bands are smeared by 0.1 eV, and their lifetimes, which would smooth peaks and dips, are left out.", "A reflectance is a flat surface's at normal incidence, and the colour is that of its mirror reflection in daylight. They and ε are means over polarisations. The film is free-standing and has that mean ε, and the sunlight is AM1.5G. The sphere is far smaller than the wavelength, and a value for a range is a mean over photon energy.", "The lowest plasmon is taken as the first energy at which ε₁ rises through zero with an ε₂ under 2, or under 5 if that zero is sharp. The strongest peak of energy loss can lie far higher. Over 8 eV ε₁ often grazes zero, so the plasmon can be many eV wide, and another zero could have counted. Its energy hasn't been tested against measurement."], "structure": {"cell": {"a": 4.061, "c": 4.001}, "sites": [["Sc", "1a", 0, 0, 0], ["Zn", "1c", 0.5, 0.5, 0], ["Ga", "2e", 0, 0.5, 0.5]], "relaxed_in": "r²SCAN", "starting_structure": "a calculated one, made by putting other elements into a structure from the Materials Project or the Crystallography Open Database and relaxing it with the learned potential PET-OMat"}, "values": {"unscreened_plasma_energy_of_free_electrons_eV": 5.94, "least_unscreened_plasma_energy_over_polarisations_eV": 5.84, "polarisation_of_plasmon_and_onset": "none, as they are those of the mean ε", "lowest_plasmon_eV": 14.39, "interband_onset_eV": null, "reflectance_percent": {"450 nm": 68, "550 nm": 66, "633 nm": 63, "650 nm": 63}, "permittivity_at_633_nm": {"ε1": 2.3, "ε2": 40}, "interband_ε2": {"0.5 eV": 19, "0.75 eV": 19, "1 eV": 19, "1.25 eV": 20, "1.5 eV": 27, "2 eV": 39, "3 eV": 14, "5 eV": 11}, "colour_CIELAB": {"L*": 85, "a*": -2, "b*": -2, "C*": 3}, "sunlight_absorbed_by_an_opaque_piece_percent": 37, "daylight_through_a_10_nm_film_percent": 10, "width_of_hyperbolic_range_eV": 0.0, "absorption_of_a_small_sphere_in_water_um2_per_um3": {"400 to 700 nm": 9.6, "700 to 1350 nm": 4.4}, "mean_interband_ε2_from_800_to_2500_nm": 20}, "ground_state": {"method": "r²SCAN", "program": "dft", "energy_above_hull_meV_per_atom": 0, "magnetic_order": "none"}, "notes_on_the_results": {"notes": ["The free electrons' plasma energy is 5.94 eV (5.8 across c and 6.1 along c). The mean ε₁ first rises through zero at 1.11 eV, but with an ε₂ of 22 that is too damped to count as a plasmon. The lowest zero that is sharp, or has little loss, is the plasmon at 14.39 eV.", "Up to 8 eV, the mean ε₂ of the transitions between bands has a local peak of 40 at 1.9 eV. It is already over 1 at 0.3 eV, the lowest energy that is looked at, so no onset is given. A clear window, in which it stays under 1 just above the plasmon, is looked for only where the plasmon lies under 5 eV.", "At 633 nm, depending on the polarisation, it reflects 65% across c and 59% along c, a contrast of 6 points.", "Between 0.5 and 5 eV, a small sphere of it in water absorbs with its most prominent peak at 1.13 eV, where its cross-section for each volume is 5.1 μm² per μm³ and ε is 4.2 + 21i for the polarisation that absorbs most. By 5 eV that cross-section has risen further, to 48. The sphere's plasmon needs ε₁ near −3.5 and a small ε₂.", "From 1.06 eV to 1.28 eV, ε₁ is negative for one polarisation and positive for another. But to count as hyperbolic it has to be larger in size than ε₂ in both, and no such range is 0.05 eV wide. Within that stretch it comes nearest at 1.13 eV, where ε is 4.2 + 21i across c and −5.1 + 24i along c."]}, "run_times": {"this_property": ["r²SCAN single point with independent-particle optics (4 atoms, 896 k-points, 26 empty bands): 4.0 min on 4 vCPUs (AMD EPYC)."]}}